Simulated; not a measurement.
{"formula": "Ba2MnCrO6", "space_group": "C2/m", "property": "band gap and magnetic moments under pressure", "method": {"name": "r²SCAN+U (U = 1.7 eV on Mn and 1 eV on Cr), from cells of slightly less and more volume with the shape and atoms relaxed, at 0 K", "program": "dft", "known_error": "In our tests of r²SCAN on nine mostly stiff crystals without moments, the gap's dE/d ln V was on average 1.0 eV from the measured one and its dE/dP 7 meV per GPa, though a soft crystal's error per GPa can be many times that, and those tests say nothing of a magnet's slopes."}, "notes": ["The remaining notes are on the crystal's structure and ground state.", "In our tests on oxides, the gap in r²SCAN with a U missed measured ones by 0.5 eV on average, and was about as often too wide as too narrow.", "r²SCAN+U can choose the wrong magnetic order, or give one to a crystal that really has none.", "With a U, an order of the d orbitals can distort a crystal far more than it really does."], "caution": "Some of these results are doubtful; see the notes after them.", "values": {"gap_slope_with_pressure_meV_per_GPa": -7.6, "gap_slope_with_log_volume_eV": 0.66, "least_direct_gap_slope_with_log_volume_eV": 1.21, "log_moment_slope_with_log_volume": 0.32, "hydrostatic_bulk_modulus_GPa": 86.7}, "structure": {"cell": {"a": 9.979, "b": 5.701, "c": 4.827, "beta": 91.67}, "sites": [["Ba", "4i", 0.3322, 0, 0.245], ["Mn", "2a", 0, 0, 0], ["Cr", "2c", 0, 0, 0.5], ["O", "4i", 0.1502, 0, 0.7704], ["O", "8j", 0.0731, 0.224, 0.2583]], "relaxed_in": "r²SCAN+U (U = 1.7 eV on Mn and 1 eV on Cr)", "starting_structure": "a calculated one from the Alexandria database"}, "ground_state": {"method": "r²SCAN+U", "program": "dft", "energy_above_hull_meV_per_atom": 53, "band_gap_eV": 0.74, "magnetic_order": "ferrimagnetic", "kind_of_order_is_decided_in_this_method": false}, "notes_on_the_results": {"notes": ["With 2% less and more volume (steps of 0.02 in ln V), and the shape and atoms relaxed, in the same magnetic order, the pressure changes by +1.84 and −1.62 GPa, which is a bulk modulus of 86.7 GPa. Each 1% of volume changes a by 0.38%, b by 0.35% and c by 0.29%, and the angles too.", "The r²SCAN+U gap changes by −12 meV when squeezed and by +14 meV when stretched, so dE/d ln V is 0.66 eV and dE/dP is −7.6 meV per GPa.", "The least direct gap changes by −23 meV when squeezed and by +25 meV when stretched, so its dE/d ln V is 1.21 eV and its dE/dP is −13.9 meV per GPa.", "The integral of the spin density's size, which is 0.53 μB per atom, changes by −0.64% when squeezed and by +0.62% when stretched, so d ln m/d ln V is 0.32. The net moment doesn't change.", "A slope of under 1 eV in the volume is within the method's error, so even its sign is unsure.", "The remaining notes are on the crystal's structure and ground state.", "The crystal's relaxation began in space group P-3m1 with 10 atoms in the primitive cell, and didn't keep that symmetry.", "The magnetic order is undecided, since the states that were compared may fill their orbitals differently.", "Against the structure on which the magnetic orders were first compared, the lowest one's relaxation strains the crystal by up to 1.8% and shifts atoms by up to 0.09 Å."]}, "run_times": {"this_property": ["r²SCAN+U relaxation in a fixed cell, 9 runs (20 atoms, 160 k-points, spin-polarised): from 40 s (2 steps) to 2.5 min (5 steps) on 16 vCPUs (Intel Xeon), summing to 13 min.", "r²SCAN+U single point, 3 runs (10 atoms, 300 k-points, spin-polarised): 16 to 26 s each on 16 vCPUs (Intel Xeon), summing to 67 s.", "r²SCAN+U single point with band energies, 3 runs (10 atoms, 300 k-points, bands at 66 k-points, spin-polarised): 20 to 28 s each on 16 vCPUs (Intel Xeon), summing to 75 s.", "Together these used 4.2 vCPU-hours."]}}